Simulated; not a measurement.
{"formula": "SrMnO3", "space_group": "C2/m", "property": "electric field gradients and quadrupole couplings", "method": {"name": "r²SCAN+U (U = 1.7 eV on Mn)", "program": "dft", "known_error": "In our tests on 74 crystals, none a known magnet or with a U, 83 quadrupole couplings lay typically 10% from the measured ones, but small ones can be far off, and in four salts with nearly degenerate d orbitals Fe's Mössbauer splittings were mostly 1.6 to 3 times too large."}, "notes": ["The gradients are for atoms at rest. Vzz is the tensor's principal value of largest size. A coupling is the size of eQVzz/h, for the isotope's tabulated quadrupole moment Q (Stone, IAEA, INDC(NDS)-0833, 2021). A site's number counts its element's sites in the structure's order.", "The gradients are those of the magnetic state, whose order, uneven filling of the orbitals or slight distortion can give a site a gradient or an asymmetry that the structure's symmetry forbids. Where it makes a site's atoms differ, the largest is given. An NQR line leaves out the hyperfine field of that order, which would split it.", "The remaining notes are on the crystal's structure and ground state.", "In our tests on oxides, the gap in r²SCAN with a U missed measured ones by 0.5 eV on average, and was about as often too wide as too narrow.", "r²SCAN+U can choose the wrong magnetic order, or give one to a crystal that really has none."], "caution": "Some of these results are doubtful; see the notes after them.", "structure": {"cell": {"a": 9.588, "b": 5.455, "c": 4.857, "beta": 99.94}, "sites": [["Sr", "4i", 0.3324, 0, 0.2635], ["Mn", "2a", 0, 0, 0], ["Mn", "2c", 0, 0, 0.5], ["O", "4i", 0.1545, 0, 0.806], ["O", "8j", 0.0775, 0.2311, 0.2795]], "relaxed_in": "r²SCAN+U (U = 1.7 eV on Mn)", "starting_structure": "a calculated one from the Alexandria database"}, "values": {"sites": {"Sr": {"Vzz_1e21_V_per_m2": 4.62, "asymmetry": 0.34, "isotope": "87Sr", "quadrupole_coupling_size_MHz": 34.1, "highest_NQR_line_MHz": 5.63}, "Mn1": {"Vzz_1e21_V_per_m2": -2.66, "asymmetry": 0.46, "Vzz_axis": "at 28° to its shortest bond (to O)", "isotope": "55Mn", "quadrupole_coupling_size_MHz": 21.2, "highest_NQR_line_MHz": 6.12}, "Mn2": {"Vzz_1e21_V_per_m2": 2.73, "asymmetry": 0.93, "Vzz_axis": "at 81° to its shortest bond (to O)", "isotope": "55Mn", "quadrupole_coupling_size_MHz": 21.8, "highest_NQR_line_MHz": 5.83}, "O1": {"Vzz_1e21_V_per_m2": -6.35, "asymmetry": 0.1, "isotope": "17O", "quadrupole_coupling_size_MHz": 3.93, "highest_NQR_line_MHz": 1.18}, "O2": {"Vzz_1e21_V_per_m2": -6.62, "asymmetry": 0.14, "isotope": "17O", "quadrupole_coupling_size_MHz": 4.1, "highest_NQR_line_MHz": 1.22}}}, "ground_state": {"method": "r²SCAN+U", "program": "dft", "energy_above_hull_meV_per_atom": 44, "magnetic_order": "antiferromagnetic"}, "notes_on_the_results": {"notes": ["By Löwdin's projections, Mn1's d orbitals hold 5.06 electrons, and dxy + dx²−y² − (dxz + dyz)/2 − dz² is −0.02, with z along the axis of Vzz; Mn2's d orbitals hold 5.07 electrons, and dxy + dx²−y² − (dxz + dyz)/2 − dz² is +0.04, with z along the axis of Vzz. These counts move charge from anions to cations, so they compare only between sites with like neighbours, and to about 0.03 electron. A positive imbalance makes Vzz more positive, but uneven p orbitals, which aren't counted, often outweigh it.", "Where the asymmetry is near 1, Vzz's sign and axis say little.", "The remaining notes are on the crystal's structure and ground state.", "The crystal lies 44 meV per atom above another structure of this formula, one from the Materials Project in space group C222_1."]}, "run_times": {"this_property": ["r²SCAN+U single point with electric field gradients (20 atoms, 168 k-points, spin-polarised): 63 s on 16 vCPUs (Intel Xeon).", "r²SCAN+U single point (20 atoms, 168 k-points, spin-polarised): 65 s on 16 vCPUs (Intel Xeon).", "Together these used 34 vCPU-minutes."]}}